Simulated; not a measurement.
{"material": "amorphous Si₈₁Ca₁₉ oxide", "nominal_atomic_percent": {"Ca": 6.76, "O": 64.41, "Si": 28.83}, "how_its_cells_were_made": "The learned potential PET-MAD-S 1.6 cooled 6 melts of about 101 atoms (starting temperature 4100 to 4300 K) at 90 to 94 K/ps, with its pressure corrected to DFT's, to 45% of their starting temperature, and then to 300 K in a few ps. VASP, in r²SCAN+rVV10 without spin, then relaxed each glass's atoms and volume at 0 K. Springs kept the hot anions from pairing. So fast a quench leaves more disorder than a real glass has, and the composition may really crystallise or unmix.", "cells": 6, "density": {"method": "The volume that VASP's r²SCAN+rVV10 gave after the learned potential's quench.", "known_error": "It was 4% from the measured density (root mean square) in 45 oxide glasses and dense films.", "caution": "Some of these results are doubtful; see the notes after them.", "g_per_cm3": 2.44, "notes_on_the_results": {"caution": ["In cell 4, 7.9% of the volume lies over 2.2 Å from any atom, where another cell of this glass has 2%. Such holes can put the density, the conductivity and the dielectric constants far under a dense film's."]}}, "thermal_conductivity": {"method": "Calculated by the harmonic theory of Allen and Feldman, in r²SCAN+rVV10 without spin, by our plane-wave PAW DFT code. That relaxed each cell's atoms again at its volume, to 0.003 eV/Å, and found its force constants by perturbation theory, at 500 eV and Γ. They were interpolated to 4×4×4 wavevectors, with the long-ranged forces of the Born charges. A mode's diffusivity sums its couplings to the others by the heat flux, and we gave that sum's delta function a Gaussian's standard deviation of 1.4 to 1.5 meV, which is four spacings of the lower half of the modes. The modes have Bose–Einstein statistics, and the structure is frozen at every temperature. Anharmonicity, the long free paths of sound waves, any electrons' heat and a film's interfaces are left out.", "known_error": "It usually reads low, and it failed its check on films. For about 55 bulk oxide glasses at room temperature, it gave a median 0.8 of the measured value, and 0.65 to 1.1 for eight in ten. About a quarter of those were measured as diffusivities, which we multiplied by our own heat capacities. For 19 oxide and nitride films the median was 0.8 too, but that range was 0.5 to 1.6, and it predicted the changes between one laboratory's films no better than assuming none. In–Zn and In–Ga–Zn oxides read 0.45 to 0.75, and no oxide of Hf or Zr could be checked. Other temperatures are nearly unchecked, and the cold values can be much lower still, as Si₃N₄'s was at 100 K.", "numerical_tests": "In tests on three to fourteen oxide cells each, other k-points, a higher cutoff or HSE06 moved the value at 300 K by under 2%. Twice the atoms moved Al₂O₃'s by 2%, and SiO₂'s by −1 ± 8%. VASP's force constants, with our own sum, agreed within 3% in two cells.", "at_300_k_w_per_m_k": 0.864, "its_standard_error_over_the_cells": 0.02, "by_cell_at_300_k_w_per_m_k": {"1": 0.804, "2": 0.912, "3": 0.811, "4": 0.886, "5": 0.927, "6": 0.846}, "thermal_diffusivity_at_300_k_mm2_per_s": 0.485, "by_temperature_w_per_m_k": {"100 K": 0.445, "150 K": 0.61, "200 K": 0.723, "250 K": 0.804, "300 K": 0.864, "400 K": 0.948, "500 K": 1.0, "600 K": 1.03}}, "minimum_thermal_conductivity": {"method": "Cahill and Pohl's formula, for comparison, with the speeds of sound from Voigt's averages of VASP's r²SCAN+rVV10 elastic constants. For those a learned potential proposed how the ions follow a strain.", "known_error": "For about 75 oxides and nitrides, the value at 300 K was a median 1.0 times the measured one, and 0.7 to 1.6 for eight in ten. Such cells' Young's moduli average about a fifth under the measured ones, so the speeds are probably a tenth low.", "longitudinal_and_transverse_speeds_km_per_s": [5.86, 3.41], "at_300_k_w_per_m_k": 1.0, "at_high_temperature_w_per_m_k": 1.2}, "thermodynamics": {"method": "Our harmonic sums over the same r²SCAN+rVV10 modes of our DFT code, at constant volume.", "known_error": "They weren't checked against measurements. They leave out anharmonicity, expansion, the glass transition and the configurational entropy.", "heat_capacity_j_per_g_k": {"100 K": 0.272, "150 K": 0.422, "200 K": 0.545, "250 K": 0.647, "300 K": 0.731, "400 K": 0.859, "500 K": 0.944, "600 K": 1.0}, "vibrational_entropy_at_300_k_j_per_k_and_mole_of_atoms": 15.1, "zero_point_energy_mev_per_atom": 98.1}, "vibrations": {"method": "Our sums over the same harmonic r²SCAN+rVV10 modes and Allen–Feldman diffusivities of our DFT code, with the cells pooled. A participation ratio is 1 where all atoms share a mode's energy equally.", "known_error": "They weren't checked against measurements. In four cells of various glasses, VASP's wavenumbers agreed within about 5 cm⁻¹ (root mean square). So small a cell describes the lowest band poorly, and overstates a localised mode's participation ratio.", "columns": ["per cent of the modes", "their mean diffusivity in mm²/s", "per cent of the conductivity at 300 K", "their mean participation ratio at Γ", "per cent of the infrared intensity at Γ, by the Born charges of every cell"], "by_wavenumber_per_cm": {"0 to 100": [6.4, 0.907, 19.1, 0.43, 0.2], "100 to 200": [13.0, 0.702, 29.0, 0.42, 1.4], "200 to 300": [12.9, 0.517, 19.8, 0.44, 2.7], "300 to 400": [13.2, 0.389, 13.6, 0.47, 5.2], "400 to 500": [12.2, 0.325, 9.2, 0.45, 12.0], "500 to 600": [5.6, 0.244, 2.7, 0.37, 2.7], "600 to 700": [5.0, 0.272, 2.1, 0.32, 3.2], "700 to 800": [6.0, 0.236, 1.8, 0.28, 5.1], "800 to 900": [4.6, 0.126, 0.6, 0.19, 4.8], "900 to 1000": [5.2, 0.097, 0.4, 0.13, 18.6], "1000 to 1100": [8.7, 0.203, 1.0, 0.22, 30.8], "1100 to 1200": [5.8, 0.258, 0.6, 0.18, 10.8], "1200 to 1300": [1.3, 0.194, 0.1, 0.06, 2.6]}}, "dielectric_response": {"method": "Perturbation theory in r²SCAN+rVV10 by our DFT code, on a shifted 2×2×2 mesh, with the ions' part from the harmonic modes at Γ. One soft mode can dominate that part in a cell, so these are medians over every cell.", "known_error": "These weren't themselves checked against measurements. In 356 oxide cells both constants were a median 2% above those of a method in VASP, whose static constant erred by about 25% against measured oxides. That one was 1.6 to 1.8 times too high for five of nine films with much La or Zr, and only 0.4 to 0.6 of the four highest measured constants, those of Nb₂O₅, SrTa₂O₆, LaLuO₃ and a bismuth borate.", "electronic_dielectric_constant": 2.36, "static_dielectric_constant": 5.45, "mean_born_charges_e": {"Ca": 2.31, "O": -1.67, "Si": 3.19}}, "run_times": ["r²SCAN+rVV10 relaxation, perturbation theory with a field and Allen–Feldman sums in our DFT code, 6 runs (99 to 101 atoms): 419 to 483 s each on 16 vCPUs (AMD EPYC)."]}